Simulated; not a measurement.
{"formula": "BaCu2As4", "space_group": "Fddd", "property": "electric field gradients and quadrupole couplings", "method": {"name": "r²SCAN", "program": "dft", "known_error": "In our tests on 74 crystals, 83 quadrupole couplings of various elements lay typically 10% from the measured ones, and within 25% four times in five, though small ones can be far off."}, "notes": ["The gradients are for atoms at rest. Vzz is the tensor's principal value of largest size. A coupling is the size of eQVzz/h, for the isotope's tabulated quadrupole moment Q (Stone, IAEA, INDC(NDS)-0833, 2021)."], "caution": "Some of these results are doubtful; see the notes after them.", "structure": {"origin_choice": 2, "cell": {"a": 5.827, "b": 10.569, "c": 20.245}, "sites": [["Ba", "8a", 0.125, 0.125, 0.125], ["Cu", "16g", 0.125, 0.125, 0.4994], ["As", "32h", 0.0606, 0.31, 0.568]], "relaxed_in": "r²SCAN", "starting_structure": "a calculated one, made by putting other elements into a structure from the Materials Project or the Crystallography Open Database and relaxing it with the learned potential PET-OMat"}, "values": {"sites": {"Ba": {"Vzz_1e21_V_per_m2": 8.42, "asymmetry": 0.03, "isotope": "137Ba", "quadrupole_coupling_size_MHz": 48.0, "highest_NQR_line_MHz": 24.0}, "Cu": {"Vzz_1e21_V_per_m2": 1.82, "asymmetry": 0.05, "Vzz_axis": "at 69° to its shortest bond (to As)", "isotope": "63Cu", "quadrupole_coupling_size_MHz": 9.68, "highest_NQR_line_MHz": 4.84}, "As": {"Vzz_1e21_V_per_m2": -24.1, "asymmetry": 0.7, "isotope": "75As", "quadrupole_coupling_size_MHz": 181, "highest_NQR_line_MHz": 97.7}}}, "ground_state": {"method": "r²SCAN", "program": "dft", "energy_above_hull_meV_per_atom": 0, "magnetic_order": "none"}, "notes_on_the_results": {"notes": ["Among the atoms of Cu, Vzz lies along 2 different directions.", "By Löwdin's projections, Cu's d orbitals hold 9.73 electrons, and dxy + dx²−y² − (dxz + dyz)/2 − dz² is 0.00, with z along the axis of Vzz. These counts move charge from anions to cations, so they compare only between sites with like neighbours, and to about 0.03 electron. A positive imbalance makes Vzz more positive, but uneven p orbitals, which aren't counted, often outweigh it.", "At Ba and As, a coarser mesh of k-points may change the gradient by up to a quarter, or by 0.04 × 10²¹ V/m² where it is small."]}, "run_times": {"this_property": ["r²SCAN single point with electric field gradients, 2 runs (14 atoms): 18 s (320 k-points) and 26 s (675 k-points) on 16 vCPUs.", "r²SCAN single point (14 atoms, 320 k-points): 31 s on 16 vCPUs (Intel Xeon).", "Together these used 20 vCPU-minutes."]}}